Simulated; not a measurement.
{"formula": "Fr2NaAsO4", "space_group": "P2_1/m", "property": "electric field gradients and quadrupole couplings", "method": {"name": "r²SCAN", "program": "dft", "known_error": "In our tests on 74 crystals, 83 quadrupole couplings of various elements lay typically 10% from the measured ones, and within 25% four times in five, though small ones can be far off."}, "notes": ["The gradients are for atoms at rest. Vzz is the tensor's principal value of largest size. A coupling is the size of eQVzz/h, for the isotope's tabulated quadrupole moment Q (Stone, IAEA, INDC(NDS)-0833, 2021). A site's number counts its element's sites in the structure's order.", "We haven't compared a gradient at Fr1 and Fr2 with measurement, so the known error doesn't cover it.", "The values leave out spin–orbit coupling.", "The remaining notes are on the crystal's structure and ground state.", "Nearly all the compounds of Fr from which the hull is built are copies of like elements' compounds, so a missing competing phase is likelier than usual.", "The gap in r²SCAN is typically 20 to 30% too narrow, by our tests."], "structure": {"cell": {"a": 6.126, "b": 6.232, "c": 8.494, "beta": 92.43}, "sites": [["Fr", "2e", 0.1657, 0.25, 0.1881], ["Fr", "2e", 0.7034, 0.25, 0.4936], ["Na", "2e", 0.6393, 0.25, 0.9778], ["As", "2e", 0.2127, 0.25, 0.7678], ["O", "2e", 0.2024, 0.25, 0.568], ["O", "2e", 0.9543, 0.25, 0.8341], ["O", "4f", 0.3516, 0.0308, 0.8382]], "relaxed_in": "r²SCAN", "starting_structure": "a guess, made by putting other elements into another crystal's structure, with its cell estimated from like compounds, by learned potentials and a fit to DFT's volumes"}, "values": {"sites": {"Fr1": {"Vzz_1e21_V_per_m2": 14.3, "asymmetry": 0.6}, "Fr2": {"Vzz_1e21_V_per_m2": -10.2, "asymmetry": 0.62}, "Na": {"Vzz_1e21_V_per_m2": 0.51, "asymmetry": 0.39, "isotope": "23Na", "quadrupole_coupling_size_MHz": 1.28, "highest_NQR_line_MHz": 0.658}, "As": {"Vzz_1e21_V_per_m2": -1.34, "asymmetry": 0.22, "Vzz_axis": "at 13° to its shortest bond (to O)", "isotope": "75As", "quadrupole_coupling_size_MHz": 10.1, "highest_NQR_line_MHz": 5.09}, "O1": {"Vzz_1e21_V_per_m2": 12.5, "asymmetry": 0.07, "isotope": "17O", "quadrupole_coupling_size_MHz": 7.74, "highest_NQR_line_MHz": 2.32}, "O2": {"Vzz_1e21_V_per_m2": 12.5, "asymmetry": 0.01, "isotope": "17O", "quadrupole_coupling_size_MHz": 7.71, "highest_NQR_line_MHz": 2.31}, "O3": {"Vzz_1e21_V_per_m2": 11.8, "asymmetry": 0.04, "isotope": "17O", "quadrupole_coupling_size_MHz": 7.33, "highest_NQR_line_MHz": 2.2}}}, "ground_state": {"method": "r²SCAN", "program": "dft", "energy_above_hull_meV_per_atom": 0, "magnetic_order": "none"}, "notes_on_the_results": {"notes": ["By Löwdin's projections, As's p orbital along the axis of Vzz holds 0.70 electrons, and the two across it 0.70 each on average. These counts move charge from anions to cations, so they compare only between sites with like neighbours, and to about 0.03 electron. In our tests an imbalance of under 0.2 electron followed the gradient poorly."]}, "run_times": {"this_property": ["r²SCAN single point with electric field gradients (16 atoms, 120 k-points): 8 s on 16 vCPUs (AMD EPYC).", "r²SCAN single point (16 atoms, 120 k-points): 21 s on 16 vCPUs (Intel Xeon).", "Together these used 7.7 vCPU-minutes."]}}